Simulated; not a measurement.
{"formula": "Cu2HgSiS4", "space_group": "Pmn2_1", "property": "relaxed structure and formation energy", "method": {"name": "r²SCAN", "program": "dft", "known_error": "On compounds other than oxides and halides in our tests, it missed measured formation enthalpies by 0.06 eV per atom and volumes by 1.6% on average. Its competing phases and elements may have used one too. Put on one zero, their energies agreed within 0.13 meV per atom in nine of ten, but about one magnetic run in fifty ended in another state."}, "notes": ["A learned potential took the relaxation's first steps, and DFT finished it. No distortion of lower symmetry was looked for, except any that an order of spins or orbitals brings, so the crystal may be unstable against one.", "The values with spin–orbit coupling rest on a further run, with no atom moved. All the others leave it out.", "The hull is built from a list of measured and predicted phases of these elements, in the same method. Most of those were relaxed by a learned potential and then loosely by DFT, which in a few left the potential's cell as it was.", "In our tests the cohesive energies of 22 transition metals missed by 0.4 eV per atom on average, and a compound carries its elements' errors in proportion.", "A label such as S1 counts that element's sites, in the structure's order.", "Our list of phases has no other structure of this formula, so none was compared.", "r²SCAN puts Cu's and Ag's filled d levels too high, so such a compound's gap is typically 0.6 to 1.1 eV too narrow, and can close."], "structure": {"cell": {"a": 7.609, "b": 6.447, "c": 6.266}, "sites": [["Cu", "4b", 0.2489, 0.1734, 0], ["Hg", "2a", 0, 0.3478, 0.4948], ["Si", "2a", 0, 0.6813, 0.0055], ["S", "2a", 0, 0.3576, 0.0893], ["S", "2a", 0, 0.7116, 0.6647], ["S", "4b", 0.2228, 0.8407, 0.1362]], "relaxed_in": "r²SCAN", "before_relaxation": {"source": "a calculated one from the Materials Project", "space_group": "Pmn2_1", "cell": {"a": 7.616, "b": 6.452, "c": 6.261}, "sites": [["Cu", "4b", 0.248, 0.1736, 0], ["Hg", "2a", 0, 0.3468, 0.4935], ["Si", "2a", 0, 0.6822, 0.0035], ["S", "2a", 0, 0.3589, 0.0867], ["S", "2a", 0, 0.7122, 0.6626], ["S", "4b", 0.2223, 0.8412, 0.1351]]}}, "values": {"formation_energy_eV_per_atom": -0.494, "energy_above_hull_meV_per_atom": 0, "cohesive_energy_eV_per_atom": 3.59, "band_gap_eV": 0.74, "gap_is_direct": true, "least_direct_gap_eV": 0.74, "density_g_per_cm3": 5.23, "volume_Å3_per_atom": 19.22, "magnetic_order": "none", "formation_energy_with_spin_orbit_eV_per_atom": -0.497, "band_gap_with_spin_orbit_eV": 0.73, "least_direct_gap_with_spin_orbit_eV": 0.73, "dimensions_of_bonding": 3, "is_polar": true, "nearest_neighbours_Å": {"Si–S": 2.14, "Cu–S": 2.29, "Hg–S": 2.54}, "neighbours": {"Cu": "4 S (2 at 2.29, 1 at 2.30 and 1 at 2.32 Å) [CuS₄ tetrahedron, angles 102 to 114°]", "Hg": "4 S (1 at 2.54, 1 at 2.58 and 2 at 2.59 Å) [HgS₄ tetrahedron, angles 107 to 113°]", "Si": "4 S (1 at 2.14 and 3 at 2.15 Å) [SiS₄ tetrahedron, angles 104 to 112°]", "S1": "1 Si at 2.15 Å, 2 Cu at 2.30 Å and 1 Hg at 2.54 Å", "S2": "1 Si at 2.14 Å, 2 Cu at 2.29 Å and 1 Hg at 2.58 Å", "S3": "1 Si at 2.15 Å, 2 Cu at 2.29 and 2.32 Å and 1 Hg at 2.59 Å"}, "shortest_distances_of_other_pairs_Å": {"Cu–Hg": 3.63, "Cu–Si": 3.7, "Hg–Si": 3.74, "Cu–Cu": 3.79}, "lowest_mixture_of_other_formulas": [{"formula": "Cu3SiS4", "space_group": "I-42m", "share_of_atoms": 0.667, "formation_energy_eV_per_atom": -0.536, "structure_is_from": "Alexandria"}, {"formula": "HgS", "space_group": "P3_221", "share_of_atoms": 0.167, "formation_energy_eV_per_atom": -0.24, "structure_is_from": "the Materials Project"}, {"formula": "SiS2", "space_group": "Ibam", "share_of_atoms": 0.125, "formation_energy_eV_per_atom": -0.759, "structure_is_from": "the Materials Project"}, {"formula": "Hg", "share_of_atoms": 0.042}], "energy_above_that_mixture_meV_per_atom": -2}, "measured": ["Measured: density 5.2271 g/cm³ (orthorhombic, X-ray density)."], "notes_on_the_results": {"notes": ["Through its 4 S, Cu shares corners with 4 Cu (Cu–S–Cu 111 to 113°), 4 Hg and 4 Si. Through its 4 S, Hg shares corners with 8 Cu and 4 Si. Through its 4 S, Si shares corners with 8 Cu and 4 Hg.", "The formation energy is relative to fcc Cu, solid Hg, diamond Si and orthorhombic S₈.", "The relaxed crystal is itself among the listed phases, one from the Materials Project, and the Materials Project or the COD lists a sample in its space group.", "No moments survive from a start with parallel spins.", "The band gap is direct, at Γ."]}, "run_times": {"relaxation_and_ground_state": ["r²SCAN single point, 4 runs (16 atoms): from 17 s (36 k-points) to 40 s (192 k-points) on 4 vCPUs (AMD EPYC), summing to 1.8 min.", "r²SCAN relaxation (16 atoms, 72 k-points, 5 steps): 10 s on 16 vCPUs (AMD EPYC).", "r²SCAN single point with band energies (16 atoms, 72 k-points, bands at 95 k-points): 18 s on 16 vCPUs (AMD EPYC).", "r²SCAN single point with band energies (16 atoms, 72 k-points, bands at 4 k-points): 21 s on 4 vCPUs (AMD EPYC).", "r²SCAN+SOC single point with band energies (16 atoms, 36 k-points, bands at 12 k-points): 22 s on 16 vCPUs (AMD EPYC).", "Together these used 22 vCPU-minutes."]}}